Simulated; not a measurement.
{"formula": "PdAg5Au6", "space_group": "C2/m", "property": "electric field gradients and quadrupole couplings", "method": {"name": "r²SCAN", "program": "our DFT code", "known_error": "These runs use's own PAW data, which differ from the ground state's."}, "notes": ["The gradients are for atoms at rest. Vzz is the tensor's principal value of largest size. A coupling is the size of eQVzz/h, for the isotope's tabulated quadrupole moment Q (Stone, IAEA, INDC(NDS)-0833, 2021). A site's number counts its element's sites in the structure's order.", "Spin–orbit coupling is left out, which can move the gradients at and beside Au. In our tests it moved some heavy elements' by next to nothing, and Bi's in Bi₂Se₃ by over half."], "caution": "Some of these results are doubtful; see the notes after them.", "structure": {"cell": {"a": 9.612, "b": 8.709, "c": 5.004, "beta": 100.58}, "sites": [["Pd", "2a", 0, 0, 0], ["Ag", "2d", 0, 0.5, 0.5], ["Ag", "4g", 0, 0.3314, 0], ["Ag", "4h", 0, 0.1655, 0.5], ["Au", "4i", 0.249, 0, 0.7548], ["Au", "8j", 0.2481, 0.1657, 0.2506]], "relaxed_in": "r²SCAN", "starting_structure": "a calculated one from the Alexandria database"}, "values": {"sites": {"Pd": {"Vzz_1e21_V_per_m2": -2.29, "asymmetry": 0.0, "isotope": "105Pd", "quadrupole_coupling_size_MHz": 36.5, "highest_NQR_line_MHz": 11.0}, "Ag1": {"Vzz_1e21_V_per_m2": -3.34, "asymmetry": 0.07}, "Ag2": {"Vzz_1e21_V_per_m2": 2.44, "asymmetry": 0.96}, "Ag3": {"Vzz_1e21_V_per_m2": 2.36, "asymmetry": 0.82}, "Au1": {"Vzz_1e21_V_per_m2": 6.48, "asymmetry": 0.36, "Vzz_axis": "at 78° to its shortest bond (to Au)", "isotope": "197Au", "quadrupole_coupling_size_MHz": 85.7, "highest_NQR_line_MHz": 43.7}, "Au2": {"Vzz_1e21_V_per_m2": 6.51, "asymmetry": 0.39, "Vzz_axis": "at 31° to its shortest bond (to Ag)", "isotope": "197Au", "quadrupole_coupling_size_MHz": 86.1, "highest_NQR_line_MHz": 44.1}}}, "ground_state": {"method": "r²SCAN", "program": "our DFT code", "energy_above_hull_meV_per_atom": 18, "magnetic_order": "none"}, "notes_on_the_results": {"notes": ["At Au1, a coarser mesh of k-points changes the gradient by 6%.", "By Löwdin's projections in our DFT code, Au1's d orbitals hold 9.78 electrons, and dxy + dx²−y² − (dxz + dyz)/2 − dz² is −0.01, with z along the axis of Vzz; Au2's d orbitals hold 9.78 electrons, and dxy + dx²−y² − (dxz + dyz)/2 − dz² is −0.01, with z along the axis of Vzz. These counts move charge from anions to cations, so they compare only between sites with like neighbours, and to about 0.03 electron. A positive imbalance makes Vzz more positive, but uneven p orbitals, which aren't counted, often outweigh it.", "The gradient at Pd is what is left of large parts that cancel. In our repeats of gradients over 0.3 × 10²¹ V/m² that passed our other checks, our DFT code's and VASP's sizes differed by over a quarter at 3 of 36 sites of Pd.", "The gradient at Au1 and Au2 is less sure than the known error says. Those of linear gold(I) were 11 to 38% too small, and those of square-planar gold(III) up to 1.9 mm/s off, most of all where the measured one is near zero.", "At Pd, Ag1, Ag2 and Ag3, a coarser mesh of k-points may change the gradient by up to a quarter, or by 0.04 × 10²¹ V/m² where it is small.", "Where the asymmetry is near 1, Vzz's sign and axis say little."]}, "run_times": {"this_property": ["Our DFT code, r²SCAN single point with electric field gradients (12 atoms, 1,008 k-points): 33 s on 16 vCPUs (Intel Xeon).", "Our DFT code, r²SCAN single point with electric field gradients on a coarser k-mesh as a check (12 atoms, 500 k-points): 66 s on 4 vCPUs (Intel Xeon).", "Our DFT code, r²SCAN single point (12 atoms, 500 k-points): 43 s on 16 vCPUs (Intel Xeon).", "Together these used 25 vCPU-minutes."]}}